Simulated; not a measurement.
{"material": "amorphous SiO₂/largely crystalline HfO₂ with an oxide layer of 75% Ta and 25% Al", "family": "dipole layers between amorphous silica and largely crystalline hafnia", "design": {"dopant": "Al", "codopant": "Ta", "share": 75}, "added_cations_1e14_per_cm2": {"Al": 1.81, "Ta": 5.44}, "method": "Learned potentials made this structure. NEP89 quenched the two films, and PET-MAD relaxed them, and then, with every mass set to 25 u, melted the middle of the stack at 5000 K, held it at 3200 K for 4.5 ps, cooled it to 1400 K in 9 ps and then to 100 K, and relaxed it. r²SCAN at 500 eV (PAW, Γ point, dipole correction) then relaxed it for up to 12 steps, towards 0.12 eV/Å. Atoms tagged 0 stayed where the potentials put them, and those tagged 2 moved as one body. The undoped stacks' and crystalline oxides' values were calculated beforehand in the DFT code, with the same PAW files. A threshold shift is the vacuum step of a blank, which is the same stack with a layer of HfO₂, less this stack's.", "check_against_measurements": "This method missed its check: for six elements, differences between mean shifts were 0.32 V off, where 0.25 was allowed and predicting no change gives 0.44. That supports a large change's direction, and not its size. The other quantities are unchecked. Measured with Al alone, in other stacks: +40 mV for each 10¹⁴/cm² (Suarez-Segovia et al., IEEE Electron Device Letters), and +0.12 V for 0.56 nm of its oxide (Zheng et al., IEEE Transactions on Electron Devices, 2022).", "limits": "There is no silicon channel, gate metal or fixed charge, and the layer was put at the interface by hand. The potentials have no explicit long-range electrostatics. PET-MAD's energies favour large dipoles more than r²SCAN's do, so it probably exaggerates differences between layers. The slab's free faces can set its gap. The melt's height is fixed by an assumed volume for each oxide, which the added thickness mostly repeats.", "note": "This is one small glass. Its step scatters from glass to glass by 0.6 to 1.2 V, depending on the layer, so only the mean of many is a prediction. A state's shares are as the DFT code divides it among the atoms, and another division would give other shares.", "zero_of_the_shifts": "The blank only adds HfO₂ to HfO₂, which should shift nothing, yet its vacuum step lies 0.26 ± 0.05 V from that of the stack with no layer, for an unknown cause. So the zero of these shifts is unsure by about that much, and those from the blank were mostly more negative than the measured ones.", "threshold_shift_of_all_cells_V": {"mean": 0.017, "standard_error": 0.079, "cells": 126, "mean_from_the_stack_with_no_layer": 0.278}, "r2SCAN": {"vacuum_step_hafnia_less_silica_eV": -2.19, "slab_gap_eV": 3.526, "highest_filled_state_shares": {"Si": 0.0, "O": 0.95, "Hf": 0.03, "Ta": 0.02, "Al": 0.0}, "lowest_empty_state_shares": {"Si": 0.0, "O": 0.35, "Hf": 0.09, "Ta": 0.56, "Al": 0.0}, "threshold_shift_V": 0.496, "largest_force_left_eV_per_angstrom": 0.077, "dopants": {"Al": {"effective_coordination_number": 3.95, "oxygen_bond_angstrom": 1.758, "share_of_its_oxygens_on_Si": 0.38, "share_of_its_oxygens_on_Hf": 0.75}, "Ta": {"effective_coordination_number": 5.03, "oxygen_bond_angstrom": 1.943, "share_of_its_oxygens_on_Si": 0.28, "share_of_its_oxygens_on_Hf": 0.62}}, "Si_O_Si_bridges": 41, "oxygens_on_one_Si": 14, "O_O_bonds": 0}, "structure_from_the_learned_potentials": {"cell_angstrom": [10.5, 10.5, 30.0], "elements": "Si O O O O O Si O O O O O Si Si O Si O O O Si O O O Si O Si Si Si O O Si Si O Si Si Si O O O Si Si O Si O O Si O O O O O Si O Si O O O O Si O Si O Si O O O O O O O O O O O O O O O Hf Hf O O O O O Hf Hf Hf Hf O O O O O O O Hf O Hf Hf O Hf O Hf Hf O O O O O Hf O O O O O O Hf O O O Hf O O Hf Hf O Hf O O Hf O Hf Hf O Hf O O O O O O Hf Hf Ta Ta O O Al O O O O O O O O O Ta Ta Ta O O O O O Ta O Al O", "tags": "11011111001111111000010010000111011000100000100000101010101000101110011111122212122121211121221121222221222111211212211212111112221221221112221111111111111111111111111111", "positions_angstrom": [[8.505, 3.535, 12.835], [1.576, 6.399, 13.191], [5.498, 1.942, 7.99], [5.291, 7.599, 12.091], [7.495, 2.267, 13.196], [3.494, 7.716, 10.245], [2.385, 6.728, 9.616], [9.782, 7.533, 13.214], [8.62, 5.064, 6.891], [3.021, 6.167, 8.197], [1.99, 0.528, 11.433], [8.47, 4.662, 13.972], [4.817, 8.477, 10.804], [7.478, 1.844, 14.749], [3.75, 5.478, 12.182], [8.198, 7.526, 13.083], [5.944, 5.453, 10.744], [2.45, 4.68, 5.988], [6.457, 4.384, 8.22], [3.416, 8.642, 6.452], [3.221, 0.674, 7.63], [8.27, 5.822, 9.411], [1.993, 8.897, 7.248], [6.089, 3.212, 7.168], [7.058, 10.202, 18.972], [8.752, 9.887, 7.513], [2.376, 6.126, 6.682], [6.188, 8.374, 8.003], [5.011, 3.895, 6.165], [3.925, 1.657, 10.101], [2.193, 5.279, 12.163], [3.576, 0.808, 11.437], [9.232, 0.253, 6.213], [7.565, 5.465, 10.807], [0.632, 7.414, 14.035], [0.744, 7.982, 7.774], [3.233, 3.182, 7.983], [9.786, 8.64, 7.685], [1.053, 7.604, 9.303], [7.53, 5.58, 8.007], [8.826, 3.444, 6.792], [0.48, 1.343, 7.831], [0.002, 1.269, 6.271], [3.533, 9.895, 5.421], [1.798, 5.589, 10.62], [3.462, 3.5, 6.384], [7.404, 2.807, 6.32], [4.726, 8.61, 7.385], [8.807, 0.345, 8.832], [3.287, 2.171, 5.477], [5.897, 5.278, 13.391], [3.953, 1.818, 8.532], [9.984, 0.12, 13.021], [2.821, 0.724, 6.024], [1.987, 3.697, 12.525], [9.991, 2.781, 5.864], [3.867, 1.767, 12.731], [9.069, 2.975, 8.334], [5.245, 5.954, 12.134], [6.768, 6.92, 7.585], [9.789, 1.638, 8.891], [0.836, 6.633, 6.844], [2.746, 2.637, 13.568], [7.237, 9.408, 7.339], [4.458, 9.951, 11.379], [10.305, 1.753, 10.387], [9.989, 2.957, 12.73], [3.229, 7.18, 5.771], [1.272, 0.677, 5.51], [7.907, 6.706, 11.776], [8.964, 1.397, 15.189], [5.954, 8.545, 9.621], [6.243, 5.417, 20.721], [1.17, 5.45, 20.804], [8.864, 1.505, 20.976], [10.182, 5.37, 24.529], [2.125, 5.376, 24.569], [7.693, 3.628, 22.761], [4.883, 6.926, 17.113], [0.977, 0.121, 24.149], [9.018, 9.323, 15.678], [10.219, 3.62, 22.572], [2.126, 8.87, 24.569], [7.957, 5.007, 17.415], [4.927, 5.382, 24.51], [8.045, 1.612, 19.211], [3.557, 8.875, 23.034], [5.246, 3.559, 20.431], [0.04, 0.166, 20.497], [9.123, 9.042, 20.945], [4.928, 1.882, 24.512], [3.765, 5.164, 20.838], [10.219, 7.122, 22.573], [4.968, 7.127, 22.552], [9.635, 0.322, 18.776], [6.361, 8.494, 20.639], [8.81, 5.378, 23.057], [7.505, 7.044, 14.561], [8.81, 1.878, 23.056], [0.977, 7.123, 24.151], [7.695, 7.13, 22.761], [6.218, 0.13, 24.144], [4.927, 8.88, 24.508], [4.913, 6.928, 20.425], [0.979, 3.622, 24.151], [2.439, 0.122, 22.751], [4.967, 3.625, 22.556], [4.377, 10.156, 18.727], [8.995, 5.514, 20.892], [1.952, 8.558, 17.372], [6.22, 3.629, 24.144], [3.581, 2.337, 20.897], [3.762, 8.926, 20.852], [7.367, 5.38, 24.573], [0.689, 2.109, 20.222], [2.442, 3.625, 22.754], [10.182, 8.878, 24.528], [7.206, 9.074, 15.04], [9.481, 2.739, 18.139], [2.129, 1.872, 24.568], [8.715, 7.403, 19.068], [6.22, 7.13, 24.141], [3.67, 7.384, 18.778], [5.53, 8.732, 16.344], [3.137, 3.488, 16.749], [5.377, 0.409, 17.086], [1.784, 0.328, 18.988], [3.558, 1.875, 23.037], [7.37, 1.881, 24.579], [7.691, 0.132, 22.762], [7.754, 5.632, 19.356], [7.367, 8.881, 24.574], [3.558, 5.377, 23.036], [5.442, 10.301, 20.48], [2.439, 7.125, 22.749], [8.809, 8.881, 23.055], [3.066, 5.781, 16.694], [6.124, 1.669, 20.417], [3.38, 3.457, 14.775], [4.966, 0.128, 22.555], [10.187, 1.872, 24.525], [10.218, 0.118, 22.57], [10.436, 6.894, 20.447], [1.9, 3.633, 20.596], [2.617, 9.176, 19.134], [10.377, 10.499, 15.024], [1.243, 3.015, 16.5], [1.133, 8.687, 20.238], [7.891, 8.799, 19.711], [7.575, 9.032, 13.135], [1.024, 8.932, 14.498], [6.49, 0.539, 15.183], [0.438, 6.654, 15.5], [8.112, 4.07, 11.364], [5.812, 5.425, 16.136], [2.173, 3.338, 18.64], [4.827, 3.967, 18.197], [3.985, 1.632, 16.749], [6.553, 3.805, 17.285], [0.655, 1.989, 18.004], [1.471, 6.787, 17.033], [6.095, 6.762, 18.622], [7.131, 3.596, 19.256], [6.683, 1.829, 17.538], [0.674, 0.574, 16.577], [6.845, 3.216, 15.449], [0.421, 1.42, 12.165], [0.504, 6.291, 18.448], [6.99, 5.26, 14.687], [1.512, 1.576, 13.882]]}, "structure_after_r2SCAN": {"cell_angstrom": [10.5, 10.5, 30.0], "elements": "Si O O O O O Si O O O O O Si Si O Si O O O Si O O O Si O Si Si Si O O Si Si O Si Si Si O O O Si Si O Si O O Si O O O O O Si O Si O O O O Si O Si O Si O O O O O O O O O O O O O O O Hf Hf O O O O O Hf Hf Hf Hf O O O O O O O Hf O Hf Hf O Hf O Hf Hf O O O O O Hf O O O O O O Hf O O O Hf O O Hf Hf O Hf O O Hf O Hf Hf O Hf O O O O O O Hf Hf Ta Ta O O Al O O O O O O O O O Ta Ta Ta O O O O O Ta O Al O", "tags": "11011111001111111000010010000111011000100000100000101010101000101110011111122212122121211121221121222221222111211212211212111112221221221112221111111111111111111111111111", "positions_angstrom": [[8.928, 3.491, 12.801], [2.409, 6.631, 13.271], [5.498, 1.942, 7.99], [5.436, 7.674, 12.078], [8.049, 2.166, 13.267], [3.57, 7.782, 10.231], [2.458, 6.76, 9.639], [10.506, 7.454, 13.353], [8.62, 5.064, 6.891], [3.021, 6.167, 8.197], [2.19, 0.514, 11.475], [8.786, 4.601, 13.928], [4.911, 8.504, 10.791], [8.158, 1.799, 14.842], [4.235, 5.292, 11.985], [8.925, 7.449, 13.155], [6.45, 5.55, 10.96], [2.45, 4.68, 5.988], [6.457, 4.384, 8.22], [3.416, 8.642, 6.452], [3.221, 0.674, 7.63], [8.426, 5.827, 9.337], [1.993, 8.897, 7.248], [6.089, 3.212, 7.168], [8.175, 10.093, 19.324], [8.752, 9.887, 7.513], [2.376, 6.126, 6.682], [6.188, 8.374, 8.003], [5.011, 3.895, 6.165], [3.982, 1.707, 10.102], [2.68, 5.374, 12.249], [3.767, 0.847, 11.446], [9.232, 0.253, 6.213], [8.043, 5.488, 10.85], [1.394, 7.564, 14.132], [0.744, 7.982, 7.774], [3.233, 3.182, 7.983], [9.786, 8.64, 7.685], [1.09, 7.577, 9.307], [7.53, 5.58, 8.007], [8.826, 3.444, 6.792], [0.48, 1.343, 7.831], [0.002, 1.269, 6.271], [3.533, 9.895, 5.421], [2.032, 5.671, 10.782], [3.462, 3.5, 6.384], [7.404, 2.807, 6.32], [4.726, 8.61, 7.385], [8.807, 0.345, 8.832], [3.287, 2.171, 5.477], [6.161, 5.684, 13.664], [3.953, 1.818, 8.532], [10.327, 0.109, 13.114], [2.821, 0.724, 6.024], [2.352, 3.898, 12.843], [9.991, 2.781, 5.864], [4.086, 1.804, 12.715], [9.069, 2.975, 8.334], [5.599, 6.059, 12.231], [6.768, 6.92, 7.585], [9.789, 1.638, 8.891], [0.836, 6.633, 6.844], [3.078, 2.68, 13.68], [7.237, 9.408, 7.339], [4.626, 9.996, 11.352], [10.329, 1.66, 10.404], [10.46, 3.027, 12.706], [3.229, 7.18, 5.771], [1.272, 0.677, 5.51], [8.626, 6.634, 11.833], [9.678, 1.524, 15.299], [6.033, 8.547, 9.612], [7.319, 5.295, 20.921], [2.233, 5.33, 20.944], [9.945, 1.374, 21.194], [11.293, 5.236, 24.745], [3.236, 5.242, 24.784], [8.804, 3.494, 22.976], [5.831, 6.867, 17.356], [2.088, -0.013, 24.365], [9.786, 9.425, 15.714], [11.33, 3.486, 22.788], [3.237, 8.736, 24.785], [8.892, 4.842, 17.566], [6.038, 5.248, 24.726], [9.061, 1.518, 19.46], [4.668, 8.741, 23.25], [6.311, 3.439, 20.636], [1.101, 0.039, 20.697], [10.218, 8.889, 21.16], [6.039, 1.748, 24.728], [4.833, 5.035, 21.074], [11.33, 6.988, 22.788], [6.079, 6.993, 22.768], [10.707, 0.271, 18.976], [7.418, 8.342, 20.876], [9.921, 5.244, 23.272], [8.285, 6.991, 14.67], [9.921, 1.744, 23.272], [2.088, 6.989, 24.367], [8.806, 6.996, 22.977], [7.329, -0.004, 24.36], [6.038, 8.746, 24.724], [5.98, 6.799, 20.641], [2.09, 3.488, 24.367], [3.55, -0.012, 22.967], [6.078, 3.491, 22.772], [5.44, 10.089, 18.936], [10.06, 5.389, 21.073], [3.143, 8.481, 17.509], [7.331, 3.495, 24.36], [4.661, 2.214, 21.097], [4.84, 8.842, 21.066], [8.478, 5.246, 24.789], [1.795, 1.95, 20.479], [3.553, 3.491, 22.97], [11.293, 8.744, 24.744], [8.009, 9.019, 15.136], [10.509, 2.709, 18.496], [3.24, 1.738, 24.784], [9.733, 7.267, 19.28], [7.331, 6.996, 24.357], [4.692, 7.269, 19.046], [6.454, 8.652, 16.573], [3.993, 3.45, 16.879], [6.253, 0.37, 17.206], [2.813, 0.195, 19.123], [4.67, 1.741, 23.253], [8.481, 1.747, 24.794], [8.802, -0.002, 22.978], [8.796, 5.485, 19.522], [8.478, 8.747, 24.79], [4.669, 5.243, 23.252], [6.532, 10.19, 20.684], [3.55, 6.991, 22.965], [9.92, 8.747, 23.271], [3.981, 5.71, 16.873], [7.204, 1.564, 20.696], [3.922, 3.29, 14.893], [6.077, -0.006, 22.771], [11.298, 1.738, 24.741], [11.329, -0.016, 22.785], [11.491, 6.773, 20.632], [2.976, 3.508, 20.796], [3.696, 9.076, 19.351], [11.146, 10.692, 15.089], [2.102, 2.99, 16.746], [2.221, 8.574, 20.457], [8.943, 8.644, 19.976], [8.231, 8.916, 13.199], [1.719, 9.12, 14.465], [7.253, 0.454, 15.283], [1.36, 6.83, 15.62], [8.516, 4.023, 11.331], [6.674, 5.346, 16.344], [3.174, 3.21, 18.83], [5.806, 3.885, 18.421], [4.88, 1.61, 16.913], [7.463, 3.678, 17.452], [1.624, 1.883, 18.248], [2.434, 6.795, 17.142], [7.106, 6.629, 18.81], [8.117, 3.464, 19.441], [7.629, 1.67, 17.763], [1.46, 0.58, 16.694], [7.445, 3.056, 15.616], [0.618, 1.365, 12.113], [1.531, 6.301, 18.6], [7.47, 5.372, 14.724], [1.822, 1.603, 13.957]]}, "run_times": ["melt and quench of 2 cells with the learned potential PET-MAD, 64 runs (170 atoms): 2,696 to 5,265 s each on 4 vCPUs (AMD EPYC, Intel Xeon).", "r²SCAN relaxation, 128 runs (170 atoms): 122 to 1,030 s each on 16 vCPUs (AMD EPYC, Intel Xeon).", "HSE06 single point, 4 runs (170 atoms): 577 to 1,175 s each on 16 vCPUs (Intel Xeon)."]}